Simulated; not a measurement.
{"formula": "Zr2NbSi2", "space_group": "P4/mbm", "property": "plasma frequency and Fermi velocity", "method": {"name": "r²SCAN", "program": "The DFT code and BoltzTraP2 26.3.1", "known_error": "In our tests on 28 metals, its plasma frequencies missed the measured ones by 13% in the median and were mostly too high, most of all in the magnets Fe and FeSn, at 1.7 and 2.6 times the measured."}, "notes": ["BoltzTraP2 interpolated the bands from 294 irreducible k-points. The sums over the Fermi surface are at 300 K, without spin–orbit coupling. The plasma frequency is Drude's, unscreened. All electrons are taken to have one mean free path λ, which isn't calculated. Correlations that make electrons heavier are left out."], "values": {"plasma_frequency_eV": 3.62, "rms_fermi_velocity_1e5_m_per_s": 5.02, "resistivity_times_mean_free_path_1e-16_ohm_m2": 19.3, "lowest_plasma_frequency_eV": 3.33, "highest_plasma_frequency_eV": 3.75, "resistivity_times_mean_free_path_along_best_axis_1e-16_ohm_m2": 18.2, "resistivity_times_mean_free_path_along_worst_axis_1e-16_ohm_m2": 22.2}, "structure": {"cell": {"a": 6.882, "c": 3.748}, "sites": [["Zr", "4g", 0.1756, 0.6756, 0], ["Nb", "2b", 0, 0, 0.5], ["Si", "4h", 0.3756, 0.8756, 0.5]], "relaxed_in": "r²SCAN", "starting_structure": "a calculated one from the Open Quantum Materials Database"}, "ground_state": {"method": "r²SCAN", "program": "dft", "energy_above_hull_meV_per_atom": 0, "magnetic_order": "none"}, "notes_on_the_results": {"notes": ["The plasma frequency is 3.75 eV in the ab plane and 3.33 along c, with a root mean square of 3.62. On their own k-mesh, these sums have 0.35 states per eV and atom at the Fermi level.", "The resistivity times λ is 18.2 × 10⁻¹⁶ Ω m² in the ab plane and 22.2 along c, with a harmonic mean of 19.3."]}, "run_times": {"this_property": ["r²SCAN single point with band energies (10 atoms, 224 k-points, bands at 54 k-points): 14 s on 4 vCPUs (AMD EPYC).", "r²SCAN single point with band energies, 4 runs (10 atoms, 224 k-points): from 8 s (bands at 294 k-points) to 12 s (bands at 320 k-points) on 16 vCPUs (AMD EPYC), summing to 42 s.", "BoltzTraP2, band interpolation and Boltzmann transport, 3 runs (10 atoms): from 3 s (7 bands, 125 irreducible k-points) to 5 s (7 bands, 54 irreducible k-points) on 4 vCPUs (Intel Xeon), summing to 11 s.", "Together these used 13 vCPU-minutes."]}}